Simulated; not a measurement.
{"formula": "Cd2TeSe", "space_group": "R3m", "property": "dielectric response", "method": {"name": "r²SCAN perturbation theory for the field, and r²SCAN+rVV10 finite displacements for the vibrations, at 0 K", "program": "dft", "known_error": "In our tests against measurements, in r²SCAN, electronic permittivities of main-group and closed-shell compounds were typically 4% too high (65 crystals), and static ones under 20 were 4% off (85, mostly measured at room temperature)."}, "notes": ["In our tests on crystals that have gaps under 1.5 eV and no Pb or Bi, the electronic permittivity was up to 40% off.", "The indices and the reflectance, at normal incidence, hold well below the gap and above the vibrations, and the polarisability is by Clausius and Mossotti's relation. A single permittivity is a mean over directions, and the single index and the reflectance follow from the mean electronic permittivity. The principal indices are listed lowest first, and the birefringence is their spread.", "Tensors have x along a and y in the plane of a and b, and a Born tensor is that of the atom at its site's listed position, with a row for each direction of the field. An element's sites are numbered in the structure's order.", "The listed frequencies are harmonic, at Γ and transverse, with each degenerate set given once. Stability away from Γ wasn't calculated.", "The static permittivity is for a cell that keeps its shape, so it leaves out any part from a piezoelectric strain.", "The values leave out spin–orbit coupling.", "The remaining notes are on the crystal's structure and ground state.", "Without spin–orbit coupling, a narrow gap in r²SCAN+rVV10 of a compound of Sb, Te, Hg or Tl can be too wide as well as too narrow.", "With spin–orbit coupling a gap in r²SCAN+rVV10 is usually too narrow, so it needn't be nearer the real one than the gap without."], "caution": "Some of these results are doubtful; see the notes after them.", "values": {"static_permittivity": 10.5, "electronic_permittivity": 7.2, "ionic_permittivity": 3.3, "refractive_index": 2.68, "principal_refractive_indices": [2.683, 2.685, 2.685], "birefringence": 0.002, "reflectance_below_the_gap": 0.209, "electronic_polarisability_Å3_per_formula_unit": 20.2, "static_permittivity_tensor": [[10.6, 0, 0], [0, 10.6, 0], [0, 0, 10.4]], "electronic_permittivity_tensor": [[7.21, 0, 0], [0, 7.21, 0], [0, 0, 7.2]], "born_charges_e": [{"site": "Cd1", "mean": 2.18, "tensor": [[2.15, 0, 0], [0, 2.15, 0], [0, 0, 2.24]]}, {"site": "Cd2", "mean": 2.3, "tensor": [[2.32, 0, 0], [0, 2.32, 0], [0, 0, 2.26]]}, {"site": "Te", "mean": -2.08, "tensor": [[-2.06, 0, 0], [0, -2.06, 0], [0, 0, -2.13]]}, {"site": "Se", "mean": -2.4, "tensor": [[-2.42, 0, 0], [0, -2.42, 0], [0, 0, -2.36]]}], "infrared_active_frequencies_cm-1": [28, 115, 145, 149, 158, 178], "permittivity_that_each_adds": [0.0, 0.04, 0.69, 1.68, 0.55, 0.33], "other_optical_frequencies_cm-1": [], "highest_polar_longitudinal_frequency_cm-1": 196}, "measured": ["Measured on CdSe0.5Te0.5 (alloy, wurtzite, P63mc): zone-centre LO phonon 157 cm⁻¹ (single crystal, 300 K, CdTe-like mode, average of A1 and E1, far-infrared reflectivity).", "Measured on CdSe0.5Te0.5 (alloy, wurtzite, P63mc): zone-centre LO phonon 194 cm⁻¹ (single crystal, 300 K, CdSe-like mode, average of A1 and E1, far-infrared reflectivity)."], "structure": {"cell": {"a": 4.462, "c": 21.862}, "sites": [["Cd", "3a", 0, 0, 0], ["Cd", "3a", 0, 0, 0.4894], ["Te", "3a", 0, 0, 0.6184], ["Se", "3a", 0, 0, 0.1207]], "relaxed_in": "r²SCAN+rVV10", "starting_structure": "a calculated one from the Alexandria database"}, "ground_state": {"method": "r²SCAN+rVV10", "program": "dft", "energy_above_hull_meV_per_atom": 19, "magnetic_order": "none"}, "notes_on_the_results": {"notes": ["The least direct gap is only 0.62 eV in r²SCAN, whose gaps are usually too narrow, so the electronic permittivity and the figures that follow from it may be too large. In our tests r²SCAN's ε∞ was 7% above measurement in GaAs, but 29% in Cu₂O, whose band edge has d states.", "Of the 3.30 that the ions add to the mean permittivity, 1.68 comes from the vibration at 149 cm⁻¹ (kinetic energy 51% Cd and 42% Te), 0.69 from that at 145 cm⁻¹ (60% Te and 40% Cd) and 0.55 from that at 158 cm⁻¹ (56% Se and 37% Cd). The polar vibrations' mean frequency, weighted by what each adds and taken over inverse squares, is 152 cm⁻¹.", "The lowest optical vibration's kinetic energy is 60% Cd, 21% Te and 19% Se, and the highest one's 66% Se and 30% Cd."]}, "run_times": {"this_property": ["r²SCAN+rVV10 finite-difference Γ-point phonons with their ground state (4 atoms, 338 k-points): 33 s on 16 vCPUs (AMD EPYC).", "r²SCAN DFPT permittivity and Born charges with their ground state (4 atoms, 338 k-points, further k-points of its own for the field's response): 39 s on 16 vCPUs (AMD EPYC).", "Together these used 19 vCPU-minutes."]}}